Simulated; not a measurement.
{"formula": "PbTiO4", "space_group": "I4_1md", "property": "lattice thermal conductivity", "of": {"temperature_K": 300}, "method": {"name": "harmonic phonons by finite displacements in r²SCAN", "program": "Our DFT code for the forces and phonopy 4.13 for the interpolation, with our own scripts for the force constants and sums", "known_error": "In our tests of r²SCAN, 11 of 136 crystals with a measured structure had an imaginary mode, and in 7 crystals whose lowest mode was at 20i to 73i cm⁻¹, VASP's lay within 9 cm⁻¹ of it."}, "notes": ["Wavevectors q are in the reciprocal axes of the conventional cell.", "The vibrations are calculated without spin–orbit coupling, which can shift them with such heavy atoms.", "The remaining notes are on the crystal's structure and ground state.", "The gap in r²SCAN is typically 20 to 30% too narrow, by our tests."], "caution": "Some of these results are doubtful; see the notes after them.", "structure": {"cell": {"a": 6.745, "c": 6.41}, "sites": [["Pb", "4a", 0, 0, 0], ["Ti", "4a", 0, 0, 0.4947], ["O", "8b", 0, 0.3021, 0.5214], ["O", "8b", 0, 0.3105, 0.9758]], "relaxed_in": "r²SCAN", "starting_structure": "a calculated one from the Alexandria database"}, "values": {"conductivity_W_per_m_K": null}, "ground_state": {"method": "r²SCAN", "program": "our DFT code", "energy_above_hull_meV_per_atom": 75, "magnetic_order": "none"}, "notes_on_the_results": {"notes": ["No conductivity was calculated, since the Boltzmann equation needs every phonon to be real.", "There are imaginary modes at 3 of the 4 wavevectors that were calculated. The lowest calculated mode is 57i cm⁻¹ at q = (1/2, 0, 1/2). It has 79% of its kinetic energy on Ti and 19% on Pb, and moves the atoms mostly perpendicular to c. Ti moves furthest. So the crystal would distort at 0 K, unless zero-point motion prevents it. Heat can make such a structure stable, which harmonic phonons can't show."]}, "run_times": {"this_property": ["Our DFT code, r²SCAN single point (12 atoms, 6×6×6 k-mesh): 14 s on 4 vCPUs (AMD EPYC).", "Our DFT code, r²SCAN single point, 49 runs: from 11 s (12 atoms, 6×6×6 k-mesh) to 23 s (24 atoms, 108 k-points) on 16 vCPUs (AMD EPYC), summing to 15 min.", "Our DFT code, r²SCAN DFPT permittivity and Born charges with their ground state (12 atoms, 5×5×5 k-mesh, further k-points of its own for the field's response): 19 s on 16 vCPUs (AMD EPYC).", "phonopy, phonon spectrum and thermal properties from given force constants (12 atoms): 3 s on 4 vCPUs (AMD EPYC).", "phonopy, phonon density of states from given force constants (12 atoms): 2 s on 4 vCPUs (AMD EPYC).", "Together these used 4.0 vCPU-hours."]}}